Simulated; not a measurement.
{"formula": "La3S4", "space_group": "I-43d", "property": "plasma frequency and Fermi velocity", "method": {"name": "r²SCAN", "program": "The DFT code and BoltzTraP2 26.3.1", "known_error": "In our tests on 28 metals, its plasma frequencies missed the measured ones by 13% in the median and were mostly too high, most of all in the magnets Fe and FeSn, at 1.7 and 2.6 times the measured."}, "notes": ["BoltzTraP2 interpolated the bands from 35 irreducible k-points. The sums over the Fermi surface are at 300 K, without spin–orbit coupling. The plasma frequency is Drude's, unscreened. All electrons are taken to have one mean free path λ, which isn't calculated. Correlations that make electrons heavier are left out."], "values": {"plasma_frequency_eV": 2.06, "rms_fermi_velocity_1e5_m_per_s": 1.94, "resistivity_times_mean_free_path_1e-16_ohm_m2": 24.0}, "structure": {"cell": {"a": 8.758}, "sites": [["La", "12a", 0.375, 0, 0.25], ["S", "16c", 0.0746, 0.0746, 0.0746]], "relaxed_in": "r²SCAN", "starting_structure": "a measured one from the Crystallography Open Database"}, "ground_state": {"method": "r²SCAN", "program": "dft", "energy_above_hull_meV_per_atom": 25, "magnetic_order": "none"}, "run_times": {"this_property": ["r²SCAN single point with band energies (14 atoms, 6×6×6 k-mesh, bands at 16 k-points): 28 s on 4 vCPUs (Intel Xeon).", "r²SCAN single point with band energies, 2 runs (14 atoms, 6×6×6 k-mesh): 11 s (bands at 35 k-points) and 44 s (bands at 320 k-points) on 16 vCPUs (AMD EPYC).", "BoltzTraP2, band interpolation and Boltzmann transport, 2 runs (14 atoms, 5 bands): 5 s (16 irreducible k-points) and 5 s (35 irreducible k-points) on 4 vCPUs (AMD EPYC).", "Together these used 17 vCPU-minutes."]}}